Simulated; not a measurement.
{"formula": "CsPbRuBr6", "space_group": "C2", "property": "relaxed structure and formation energy", "method": {"name": "r²SCAN+rVV10", "program": "dft"}, "notes": ["A learned potential took the relaxation's first steps, and DFT finished it. No distortion of lower symmetry was looked for, except any that an order of spins or orbitals brings, so the crystal may be unstable against one.", "The values with spin–orbit coupling rest on a further run, with no atom moved and the spins started along c. All the others leave it out. In our tests on four compounds of Pb, formation energies lay 0.12 eV per atom below measured enthalpies on average without the coupling, and 0.03 below with it.", "The hull is built from a list of measured and predicted phases of these elements, in the same method. Most of those were relaxed by a learned potential and then loosely by DFT, which in a few left the potential's cell as it was.", "In our tests the cohesive energies of 22 transition metals missed by 0.4 eV per atom on average, and a compound carries its elements' errors in proportion.", "Without spin–orbit coupling, which lowers free atoms of Tl, Pb, Bi and Po, the cohesive energy is too high.", "A label such as Cs1 counts that element's sites, in the structure's order.", "The formation energy is relative to bcc Cs, fcc Pb, hcp Ru and solid Br₂.", "Our list of phases has no other structure of this formula, so none was compared.", "Without a U, the gap in r²SCAN+rVV10 of a compound with moments on an open d shell can be several times too narrow.", "The magnetic orders were compared without spin–orbit coupling, which is strong on Ru, and can change which is lowest.", "r²SCAN+rVV10 can choose the wrong magnetic order, or give one to a crystal that really has none."], "caution": "Some of these results are doubtful; see the notes after them.", "structure": {"cell": {"a": 16.739, "b": 11.166, "c": 7.573, "beta": 114.75}, "sites": [["Cs", "2a", 0, 0, 0], ["Cs", "2b", 0, 0.4486, 0.5], ["Pb", "4c", 0.2473, 0.6728, 0.1661], ["Ru", "4c", 0.2207, 0.3074, 0.2794], ["Br", "4c", 0.1082, 0.2624, 0.9339], ["Br", "4c", 0.1257, 0.1949, 0.4166], ["Br", "4c", 0.133, 0.4943, 0.2473], ["Br", "4c", 0.1732, 0.849, 0.3821], ["Br", "4c", 0.1812, 0.9215, 0.8437], ["Br", "4c", 0.2002, 0.6205, 0.7315]], "relaxed_in": "r²SCAN+rVV10", "before_relaxation": {"source": "a calculated one from the Alexandria database", "space_group": "P312", "cell": {"a": 7.395, "c": 7.822}, "sites": [["Cs", "1a", 0, 0, 0], ["Pb", "1d", "1/3", "2/3", 0.5], ["Ru", "1f", "2/3", "1/3", 0.5], ["Br", "6l", 0.3935, 0.0511, 0.69]]}}, "values": {"formation_energy_eV_per_atom": -0.948, "energy_above_hull_meV_per_atom": 74, "cohesive_energy_eV_per_atom": 3.11, "band_gap_eV": 0.39, "gap_is_direct": false, "least_direct_gap_eV": 0.43, "density_g_per_cm3": 4.76, "volume_Å3_per_atom": 35.71, "magnetic_order": "ferromagnetic", "kind_of_order_is_decided_in_this_method": false, "net_moment_μB_per_formula_unit": 1.0, "formation_energy_with_spin_orbit_eV_per_atom": -0.917, "band_gap_with_spin_orbit_eV": 0.32, "dimensions_of_bonding": 3, "is_polar": true, "nearest_neighbours_Å": {"Ru–Br": 2.48, "Pb–Br": 2.99, "Cs–Br": 3.53}, "neighbours": {"Cs1 and Cs2": "8 Br at 3.53 to 3.79 Å", "Pb": "7 Br (6 at 2.99 to 3.13 and 1 at 3.56 Å)", "Ru": "6 Br at 2.48 to 2.56 Å [RuBr₆ octahedron, angles 85 to 95°]", "Br1 and Br2": "1 Ru at 2.55 to 2.56 Å, 1 Pb at 2.99 Å (Ru–Br–Pb 90 to 100°) and 2 Cs at 3.59 to 3.74 Å", "Br3, Br4 and Br6": "1 Ru at 2.48 to 2.50 Å, 1 Pb at 3.00 to 3.13 Å (Ru–Br–Pb 89 to 100°) and 1 Cs at 3.53 to 3.62 Å", "Br5": "1 Ru at 2.54 Å, 2 Pb at 3.06 and 3.56 Å and 1 Cs at 3.79 Å"}, "shortest_distances_of_other_pairs_Å": {"Pb–Ru": 3.93}, "lowest_mixture_of_other_formulas": [{"formula": "CsPb2Br5", "space_group": "I4/mcm", "share_of_atoms": 0.444, "formation_energy_eV_per_atom": -1.345, "structure_is_from": "the Materials Project"}, {"formula": "RuBr3", "space_group": "Pmmn", "share_of_atoms": 0.296, "formation_energy_eV_per_atom": -0.405, "structure_is_from": "the Materials Project"}, {"formula": "Cs2RuBr6", "space_group": "Fm-3m", "share_of_atoms": 0.25, "formation_energy_eV_per_atom": -1.218, "structure_is_from": "Alexandria"}, {"formula": "Ru", "share_of_atoms": 0.009}], "energy_above_that_mixture_meV_per_atom": 74}, "notes_on_the_results": {"notes": ["The crystal's relaxation began in space group P312 with 9 atoms in the primitive cell, and didn't keep that symmetry.", "Through its 7 Br, Pb shares a face with 1 Ru, edges with 2 Ru, and corners with 2 Pb. Through its 6 Br, Ru shares a face with 1 Pb, and edges with 2 Pb. That count leaves out Cs.", "The magnetic order is undecided, since an order that lay near or below parallel spins in rougher runs has no final run on this structure.", "The band gap is indirect, from Γ to the zone-boundary point k = (1, 0, 0). Both edges of the gap belong to the minority spin. The least direct gap within one spin lies at Γ. Here k is in the reciprocal axes of the conventional cell.", "Spin–orbit coupling changes the gap by at most a third, and on average narrows the direct gaps by under a third of the least one, so the bands are taken not to be inverted by it."], "on_the_method": {"known_error": "On compounds with a large volume per atom in our tests, it missed measured formation enthalpies by 0.06 eV per atom and volumes by 1.7% on average. Its competing phases and elements may have used any of our builds. Put on one zero, their energies agreed within 0.13 meV per atom in nine of ten, but about one magnetic run in fifty ended in another state."}}, "run_times": {"relaxation_and_ground_state": ["The learned potential PET-MAD, first guess at the structure, which DFT may not use (9 atoms): 10 s on 4 vCPUs (Intel Xeon).", "r²SCAN+rVV10 single point, 3 runs (9 atoms): from 12 s (4×4×4 k-mesh, light settings) to 21 s (48 k-points, spin-polarised) on 4 vCPUs (Intel Xeon), summing to 52 s.", "r²SCAN+rVV10 single point, 7 runs (spin-polarised): from 8 s (18 atoms, 32 k-points, light settings) to 2.4 min (18 atoms, 72 k-points) on 16 vCPUs, summing to 4.7 min.", "r²SCAN+rVV10 relaxation, 9 runs (spin-polarised): from 11 s (9 atoms, 5×5×5 k-mesh, 2 steps) to 8.0 min (36 atoms, 16 k-points, 18 steps) on 16 vCPUs (Intel Xeon), summing to 18 min.", "r²SCAN+rVV10 single point with band energies, 3 runs (18 atoms, spin-polarised): from 44 s (24 k-points, bands at 17 k-points) to 95 s (72 k-points, bands at 79 k-points) on 16 vCPUs (Intel Xeon), summing to 3.1 min.", "r²SCAN+rVV10+SOC single point with band energies, 2 runs (18 atoms, 24 k-points): 36 s (bands at 17 k-points) and 49 s (with a search for the band edges over many further k-points) on 16 vCPUs (AMD EPYC).", "Together these used 7.4 vCPU-hours."]}}